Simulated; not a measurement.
{"formula": "NaCrSi2O6", "space_group": "C2/c", "property": "relaxed structure and ground state", "method": {"name": "SCAN", "program": "VASP 6.6.1", "in_general": "The crystal is relaxed with density functional theory in VASP, a plane-wave PAW code, using SCAN, a meta-GGA functional, with spin. DFT starts from a learned potential's guess (PET-MAD or PET-OMat) where that lies near the starting structure, and from the starting structure too where the guess goes far. A few collinear magnetic orders are tried wherever a moment survives, and the relaxation keeps the starting symmetry unless such an order lowers it. All this is at 0 K, for perfectly ordered crystals, without zero-point energy, spin–orbit coupling, a Hubbard U or long-range dispersion forces. VASP gives the energies, forces and stresses, and our own optimiser moves the atoms and the cell, with the stress corrected for the finite cutoff."}, "caution": "Some of these results are doubtful; see the notes after them.", "values": {"volume_Å3_per_atom": 10.43, "density_g_per_cm3": 3.62, "formation_energy_eV_per_atom": -2.821, "band_gap_eV": 3.33, "least_direct_gap_eV": 3.4, "magnetic_order": "ferromagnetic", "net_spin_moment_μB_per_formula_unit": 3.0, "largest_atomic_spin_moment_μB": 2.38}, "structure": {"cell": {"a": 9.565, "b": 8.689, "c": 5.268, "beta": 107.73}, "sites": [["Na", "4e", 0, 0.2014, 0.25], ["Cr", "4e", 0, 0.5922, 0.25], ["Si", "8f", 0.2069, 0.0916, 0.764], ["O", "8f", 0.114, 0.4203, 0.1373], ["O", "8f", 0.1389, 0.2592, 0.6937], ["O", "8f", 0.146, 0.0097, 0.9888]], "relaxed_in": "SCAN", "starting_structure": "a measured one from the Crystallography Open Database", "before_relaxation": {"space_group": "C2/c", "cell": {"a": 9.572, "b": 8.709, "c": 5.268, "beta": 107.5}, "sites": [["Na", "4e", 0, 0.2001, 0.25], ["Cr", "4e", 0, 0.5923, 0.25], ["Si", "8f", 0.2074, 0.0918, 0.7657], ["O", "8f", 0.1137, 0.4216, 0.1366], ["O", "8f", 0.1395, 0.2589, 0.6967], ["O", "8f", 0.1471, 0.0095, 0.9908]]}}, "measured": ["Measured at an unlisted temperature: a = 9.572 Å, b = 8.709 Å, c = 5.268 Å and β = 107.50° (Origlieri et al., American Mineralogist 88, 1025, 2003; COD 9003044). The relaxed volume is 0.4% smaller. In the measured cell, the relaxed fractional coordinates put every atom within 0.02 Å of its measured place."], "notes_on_the_results": {"notes": ["Relaxed NaCrSi₂O₆: space group C2/c, 20 atoms in the primitive cell, 10.43 Å³ per atom, 3.62 g/cm³", "Neighbours: Na has 8 O (4 at 2.36, 2 at 2.41 and 2 at 2.79 Å). Cr has 6 O (2 at 1.94, 2 at 2.00 and 2 at 2.04 Å) [CrO₆ octahedron, angles 81 to 96°]. Si has 4 O (1 at 1.59, 1 at 1.63 and 2 at 1.64 Å) [SiO₄ tetrahedron, angles 106 to 116°]. O1 has 1 Si at 1.64 Å, 2 Cr at 2.00 and 2.04 Å and 1 Na at 2.36 Å. O2 has 1 Si at 1.59 Å, 1 Cr at 1.94 Å (Si–O–Cr 145°) and 1 Na at 2.36 Å. O3 has 2 Si at 1.63 and 1.64 Å (140° apart) and 2 Na at 2.41 and 2.79 Å. The shortest Na–Si distance is 2.98 Å, Si–Si 3.08 Å, Cr–Cr 3.08 Å, Cr–Si 3.17 Å and Na–Cr 3.19 Å.", "Formation energy: −2.821 eV per atom, from bcc Na (space group Im-3m), antiferromagnetic bcc Cr (space group Im-3m), Si (space group Fd-3m) and O₂ molecules.", "Magnetism: undecided, since the lowest states are too close to rank with confidence. One has opposed spins and no net moment, and the results here are for another, which is ferromagnetic, with a net moment of 3.00 μB per formula unit (μ₀M = 0.335 T). The moments within atomic spheres, whose radii are about 0.4 of each atom's shortest bond and so grow with it, are Cr 2.38 μB.", "This is the lowest state found from 11 collinear starts. On the structure relaxed from parallel spins, rougher runs with fewer k-points give the states these energies in meV per Cr, by the share of Cr–Cr pairs that are opposed: half at 3.08 Å and half at 5.45 Å, −15.1; half at 3.08 Å and all at 5.45 Å, −8.9; half at 3.08 Å and none at 5.45 Å, −8.8; none at 3.08 Å and all at 5.45 Å, −8.6; all at 3.08 Å and none at 5.45 Å, −7.8; parallel, 0. With the full k-points, and relaxed only where that promised a gain, the best other state lies within 0.1 meV per Cr of it. The gap depends on the order: in SCAN and on the same k-points, the other state, with opposed spins and no net moment, has a gap that is 0.20 eV wider. The list leaves out further states, from −3.3 up.", "The rougher runs and the final ones disagree by far more than their k-points explain, so they probably reached different fillings of the orbitals. So the differences from parallel spins in the list aren't couplings of the spins and aren't counted as such, and the order is in doubt.", "Band gap (SCAN): 3.33 eV, indirect, from the zone-boundary point k = (0.5, 0.5, 0) to a point near k = (0.05, 0, −0.45). Both edges belong to the majority spin. The least direct gap within one spin is 3.40 eV, at a point near k = (0.05, 0, −0.45). Here k is in the reciprocal axes of the conventional cell."], "on_the_method": {"caveats": ["The rougher runs and the final ones disagree by far more than their k-points explain, so they probably reached different fillings of the orbitals. So the differences from parallel spins in the list aren't couplings of the spins and aren't counted as such, and the order is in doubt."]}}, "run_times": {"this_calculation": ["VASP, SCAN single point, 7 runs (20 atoms, light settings): from 4.2 min (24 k-points) to 7.4 min (30 k-points, spin-polarised) on 4 vCPUs (AMD EPYC), summing to 40 min.", "VASP, SCAN single point, 11 runs (spin-polarised): from 4.7 min (40 atoms, 12 k-points, light settings) to 69 min (40 atoms, 48 k-points) on 16 vCPUs, summing to 2.7 h.", "The learned potential PET-OMat, finite-difference Hessian to precondition DFT's relaxation (20 atoms): 10 s on 4 vCPUs (AMD EPYC).", "VASP, SCAN relaxation (20 atoms, 30 k-points, spin-polarised, 4 steps): 17 min on 16 vCPUs (AMD EPYC).", "VASP, SCAN single point with band energies (20 atoms, 96 k-points, bands at 206 k-points, spin-polarised): 40 min on 16 vCPUs (AMD EPYC).", "Together these used 61 vCPU-hours."]}}